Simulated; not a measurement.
{"formula": "Tl6TeS2", "space_group": "P31m", "property": "Bader charges", "method": {"name": "r²SCAN+rVV10, with Bader's analysis of the density", "program": "our DFT code", "known_error": "In our tests on over 100 crystals, our DFT code's and VASP's mean charges of an element differed by 0.01 e in the median, and by about 0.3 e at most, in perchlorates, where our DFT code's match a calculation with all the electrons."}, "notes": ["A Bader charge is not an oxidation state: in a salt it's usually smaller, and in an alloy it also counts how the atoms share the space.", "Our own script averages the atoms' charges, and gives any maximum of the density on a bond between two like atoms of a non-metal or metalloid to those atoms.", "The values leave out spin–orbit coupling.", "The remaining notes are on the crystal's structure and ground state.", "Without spin–orbit coupling, a narrow gap in r²SCAN+rVV10 of a compound of Sb, Te, Hg or Tl can be too wide as well as too narrow.", "With spin–orbit coupling a gap in r²SCAN+rVV10 is usually too narrow, so it needn't be nearer the real one than the gap without."], "caution": "The crystal's structure or ground state is in some doubt; see the notes after the results.", "structure": {"cell": {"a": 7.201, "c": 6.153}, "sites": [["Tl", "3c", 0.2858, 0, 0], ["Tl", "3c", 0.5718, 0, 0.4592], ["Te", "1a", 0, 0, 0.5743], ["S", "2b", "1/3", "2/3", 0.782]], "relaxed_in": "r²SCAN+rVV10", "starting_structure": "a calculated one, made by putting other elements into a structure from the Materials Project or the Crystallography Open Database and relaxing it with the learned potential PET-OMat"}, "values": {"mean_charges_e": {"Tl": 0.44, "Te": -0.74, "S": -0.97}, "mean_basin_volumes_Å3": {"Tl": 30.4, "Te": 38.9, "S": 27.5}}, "ground_state": {"method": "r²SCAN+rVV10", "program": "our DFT code", "energy_above_hull_meV_per_atom": 7, "magnetic_order": "none"}, "notes_on_the_results": {"notes": ["The remaining notes are on the crystal's structure and ground state.", "The crystal's relaxation moved far from the starting structure."]}, "run_times": {"this_property": ["Our DFT code, r²SCAN+rVV10 single point with Bader charges (9 atoms, 150 k-points): 26 s on 4 vCPUs (Intel Xeon)."]}}